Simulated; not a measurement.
{"material": "R-3m Y₂C(0001) on Pm-3m LuMg(110)", "family": "joints between two conductors", "design": {"substrate": "LuMg", "film": "Y2C", "fit": 1}, "method": "One abrupt interface between two stoichiometric slabs in vacuum, at 0 K, with the film strained to the substrate. Indices are on the axes of each space group's standard setting. Each crystal was relaxed beforehand in r²SCAN+rVV10 in VASP. The learned potential PET-MAD ranked its faces and endings, and with D3 chose the arrangement, and but for magnetic metals and some other magnets set the film's thinning and inner displacements and each slab's far face, which DFT holds as they are. r²SCAN+rVV10 in our DFT code (PAW, 480 eV, dipole correction) relaxed up to 6 Å on each side of the interface, and the same atoms of each slab alone, for up to three pairs of endings. The values are those of the pair with the highest work of separation less the cost of its two cuts, which is the potential's less what the bare slabs gain in DFT.", "check_against_measurements": {"summary": "The works were compared with published values for 30 pairs. The 6 pairs of solid elements, whose values rest on estimated surface energies, were 0.27 J/m² off (root mean square), but the 24 of a metal on a carbide, nitride or boride, mostly measured as liquid drops and then raised by 28% (the median by which the solid metals' calculated surface energies exceed their liquids' measured surface tensions), were 1.3 J/m² too high on average, and their differences hardly beat predicting none (1.15 against 1.26 J/m²). The work functions of 41 faces, nearly all of elements, were 0.31 eV off, and 0.11 eV too low on average. Works between other compounds, and the distance, are unchecked. About a fifth of the library was added after this comparison: most of its magnets, ordered alloys and semimetals, every crystal of over 24 atoms, and those with Pr, Nd or a noble gas.", "properties": {"work of separation": {"bar": "missed, with an error in a change of 1.18 J/m², against a bar of 0.45 and 1.44 for predicting no change", "least_change_taken_as_resolved": "1.45 J/m²"}, "contact potential": {"bar": "missed, with an error in a change of 0.41 eV, against a bar of 0.30 and 0.82 for predicting no change", "least_change_taken_as_resolved": "0.45 eV"}}}, "known_limit": "Where our DFT code holds a lanthanide's 4f shell in the core, it uses pslibrary's PAW files with an added f projector. That projector was set by agreement with VASP, so a repeat in VASP isn't wholly independent.", "warnings": ["The 4f electrons of Lu are held in the core, as for a trivalent atom, by pslibrary's PAW files with an added f projector that was set by agreement with VASP.", "Nothing tests how far the two crystals would react in time, or whether this interface could be grown. Other faces, endings or oxygen contents can give very different values."], "substrate": {"formula": "LuMg", "space_group": "Pm-3m", "lattice_lengths_A": [3.71, 3.71, 3.71], "face": "(110)", "cells_in_the_ending": 1, "outer_planes_before_relaxing": "LuMg, LuMg at 2.6 Å", "on_the_relaxed_bare_face": "each element's outermost atom lies at a depth of 0.0 Å for Mg and 0.3 Å for Lu", "bare_work_function_eV": 3.9}, "film": {"formula": "Y2C", "space_group": "R-3m", "lattice_lengths_A": [3.61, 3.61, 18.305], "face": "(0001)", "cells_in_the_ending": 1, "outer_planes_before_relaxing": "Y, C at 1.3 Å, Y at 2.7 Å", "on_the_relaxed_bare_face": "each element's outermost atom lies at a depth of 0.0 Å for Y and 1.2 Å for C", "note": "The lattice lengths are the unstrained crystal's, and the bare levels the strained film's.", "bare_work_function_eV": 3.95}, "fit": "10 cells of Y₂C(0001) on 6 of LuMg(110), with [10-10] along [1-11], in 116.8 Å² and 120 atoms; the film is strained by +2.8% and +0.7% in the plane and −0.9% along its normal", "values": {"work_of_separation_J_per_m2": 1.91, "shortest_distance_across_A": 3.18, "contact_potential_eV": 0.06}, "standard_errors": {}, "definitions": {"work_of_separation_J_per_m2": "The energy to part the interface into two relaxed slabs, with the film still strained.", "shortest_distance_across_A": "The shortest distance between an atom of the substrate and one of the film.", "contact_potential_eV": "The film's work function less the substrate's, on the bare faces that join."}, "search": ["the learned potential PET-MAD, with D3's dispersion, relaxed 32 placings, and has a work of separation of 1.90 J/m² for this one", "LuMg ends, before relaxing and in one cell of its face, in LuMg, LuMg at 2.6 Å", "Y₂C ends, before relaxing and in one cell of its face, in Y, C at 1.3 Å, Y at 2.7 Å"], "other_endings": [], "bonding": "shortest distance across 3.18 Å (Y–Mg, the film's atom first); contacts within 1.17 times their covalent radii and 0.7 Å of both atoms' shortest: Y–Mg 10.3 per nm² at 3.18–3.86 Å, Y–Lu 10.3 per nm² at 3.35–4.12 Å", "structure": {"cell_A": [[3.71, 5.246, 0.0], [-14.839, 10.493, 0.0], [0.0, 0.0, 35.84]], "symbols": "Lu Mg Lu Mg Lu Mg Lu Mg Lu Mg Lu Mg Lu Mg Lu Mg Lu Mg Lu Mg Lu Mg Lu Mg Lu Mg Lu Mg Lu Mg Lu Mg Lu Mg Lu Mg Lu Mg Lu Mg Lu Mg Lu Mg Lu Mg Lu Mg Lu Mg Lu Mg Lu Mg Lu Mg Lu Mg Lu Mg Y C Y Y C Y Y C Y Y C Y Y C Y Y C Y Y C Y Y C Y Y C Y Y C Y Y C Y Y C Y Y C Y Y C Y Y C Y Y C Y Y C Y Y C Y Y C Y Y C Y", "substrate_atoms": 60, "positions_from_the_learned_potential_A": [[-11.13, 10.49, 7.02], [-9.27, 13.11, 6.8], [-11.13, 13.12, 9.41], [-9.27, 10.49, 9.53], [-11.13, 10.49, 12.06], [-9.27, 13.12, 12.06], [-11.15, 13.11, 14.68], [-9.28, 10.49, 14.66], [-11.2, 10.39, 17.19], [-9.44, 13.05, 17.4], [-7.42, 5.24, 7.02], [-5.56, 7.87, 6.8], [-7.42, 7.87, 9.41], [-5.56, 5.25, 9.53], [-3.71, 10.49, 12.06], [-5.56, 7.87, 12.06], [-7.45, 7.88, 14.66], [-5.58, 5.26, 14.61], [-3.71, 10.49, 17.18], [-5.58, 7.88, 17.2], [-7.42, 10.49, 7.02], [-9.27, 7.87, 6.8], [-7.42, 13.12, 9.41], [-5.56, 10.49, 9.53], [-7.42, 10.49, 12.06], [-9.27, 7.87, 12.06], [-7.43, 13.11, 14.72], [-5.55, 10.47, 14.61], [-7.33, 10.61, 17.17], [-9.17, 7.97, 17.42], [-3.71, 5.24, 7.02], [-1.85, 7.87, 6.8], [-3.71, 7.87, 9.41], [-1.85, 5.25, 9.53], [-3.71, 5.25, 12.06], [-1.85, 7.87, 12.06], [-3.7, 7.86, 14.67], [-1.84, 5.25, 14.68], [-3.81, 5.15, 17.2], [-1.97, 7.77, 17.41], [-14.84, 10.49, 7.02], [-12.98, 13.11, 6.8], [-0.0, 2.62, 9.41], [-12.98, 10.49, 9.53], [0.0, 0.0, 12.06], [1.85, 2.62, 12.06], [0.03, 2.64, 14.68], [-12.97, 10.48, 14.58], [-0.01, 0.01, 17.04], [-12.97, 13.11, 17.41], [0.0, 5.24, 7.02], [-1.85, 2.62, 6.8], [-0.0, 7.87, 9.41], [1.86, 5.25, 9.53], [0.0, 5.25, 12.06], [-1.85, 2.62, 12.06], [-3.7, 2.64, 14.72], [1.85, 5.27, 14.58], [0.08, 5.37, 17.21], [-1.67, 2.73, 17.39], [-2.14, 9.38, 29.04], [-4.25, 9.56, 27.78], [-3.38, 7.64, 26.4], [-4.23, 9.59, 23.01], [-3.36, 7.68, 21.68], [-5.82, 4.21, 20.35], [-5.11, 11.48, 29.04], [-7.22, 11.66, 27.78], [-6.34, 9.74, 26.4], [-7.21, 11.69, 23.01], [-6.35, 9.76, 21.69], [-8.83, 6.25, 20.35], [-5.48, 7.81, 29.04], [-7.59, 7.99, 27.78], [-6.71, 6.07, 26.4], [-7.57, 8.02, 23.0], [-6.7, 6.11, 21.68], [-5.46, 7.85, 20.34], [-8.08, 13.58, 29.04], [-10.18, 13.76, 27.78], [-9.31, 11.84, 26.4], [-10.16, 13.8, 23.0], [-9.31, 11.87, 21.7], [-11.75, 8.36, 20.32], [-8.45, 9.91, 29.04], [-10.55, 10.08, 27.78], [-9.68, 8.16, 26.4], [-10.55, 10.12, 23.01], [-9.68, 8.19, 21.69], [-8.48, 9.94, 20.36], [-11.05, 15.68, 29.04], [1.69, 5.36, 27.78], [-12.28, 13.94, 26.4], [1.71, 5.4, 23.01], [-12.27, 13.97, 21.68], [-14.74, 10.47, 20.34], [-11.42, 12.01, 29.04], [-13.52, 12.18, 27.78], [-12.65, 10.26, 26.4], [-13.5, 12.21, 23.0], [-12.65, 10.3, 21.68], [-11.4, 12.07, 20.33], [0.82, 7.29, 29.04], [-1.28, 7.46, 27.78], [-0.41, 5.54, 26.4], [-1.26, 7.5, 23.0], [-0.4, 5.58, 21.68], [-2.89, 2.08, 20.34], [0.45, 3.61, 29.04], [-1.65, 3.79, 27.78], [-0.78, 1.87, 26.4], [-1.63, 3.82, 23.01], [-0.78, 1.9, 21.68], [0.46, 3.64, 20.34], [-2.51, 5.71, 29.04], [-4.62, 5.89, 27.78], [-3.75, 3.97, 26.4], [-4.59, 5.93, 23.01], [-3.73, 4.0, 21.69], [-2.46, 5.75, 20.35]], "relaxed_positions_A": [[-11.13, 10.49, 7.02], [-9.27, 13.11, 6.8], [-11.13, 13.12, 9.41], [-9.27, 10.49, 9.53], [-11.13, 10.49, 12.06], [-9.27, 13.12, 12.06], [-11.14, 13.11, 14.71], [-9.3, 10.48, 14.66], [-11.22, 10.4, 17.2], [-9.44, 13.03, 17.44], [-7.42, 5.24, 7.02], [-5.56, 7.87, 6.8], [-7.42, 7.87, 9.41], [-5.56, 5.25, 9.53], [-3.71, 10.49, 12.06], [-5.56, 7.87, 12.06], [-7.45, 7.88, 14.7], [-5.58, 5.27, 14.62], [-3.7, 10.51, 17.21], [-5.55, 7.87, 17.28], [-7.42, 10.49, 7.02], [-9.27, 7.87, 6.8], [-7.42, 13.12, 9.41], [-5.56, 10.49, 9.53], [-7.42, 10.49, 12.06], [-9.27, 7.87, 12.06], [-7.44, 13.09, 14.74], [-5.55, 10.47, 14.63], [-7.38, 10.55, 17.19], [-9.26, 7.94, 17.48], [-3.71, 5.24, 7.02], [-1.85, 7.87, 6.8], [-3.71, 7.87, 9.41], [-1.85, 5.25, 9.53], [-3.71, 5.25, 12.06], [-1.85, 7.87, 12.06], [-3.69, 7.86, 14.69], [-1.83, 5.26, 14.68], [-3.76, 5.14, 17.21], [-1.92, 7.79, 17.45], [-14.84, 10.49, 7.02], [-12.98, 13.11, 6.8], [-0.0, 2.62, 9.41], [-12.98, 10.49, 9.53], [0.0, 0.0, 12.06], [1.85, 2.62, 12.06], [0.03, 2.63, 14.7], [-12.98, 10.49, 14.59], [0.0, 0.0, 17.08], [-12.98, 13.11, 17.43], [0.0, 5.24, 7.02], [-1.85, 2.62, 6.8], [-0.0, 7.87, 9.41], [1.86, 5.25, 9.53], [0.0, 5.25, 12.06], [-1.85, 2.62, 12.06], [-3.69, 2.64, 14.73], [1.85, 5.26, 14.59], [0.08, 5.36, 17.22], [-1.65, 2.73, 17.43], [-2.17, 9.37, 29.06], [-4.27, 9.55, 27.8], [-3.4, 7.63, 26.42], [-4.23, 9.6, 23.11], [-3.37, 7.68, 21.75], [-5.84, 4.2, 20.44], [-5.14, 11.47, 29.06], [-7.24, 11.65, 27.8], [-6.37, 9.73, 26.42], [-7.21, 11.7, 23.1], [-6.33, 9.78, 21.77], [-8.82, 6.26, 20.45], [-5.51, 7.8, 29.06], [-7.61, 7.97, 27.8], [-6.74, 6.05, 26.42], [-7.57, 8.03, 23.11], [-6.71, 6.11, 21.76], [-5.46, 7.85, 20.46], [-8.1, 13.57, 29.06], [-10.21, 13.74, 27.8], [-9.34, 11.82, 26.42], [-10.16, 13.8, 23.07], [-9.29, 11.89, 21.74], [-11.74, 8.38, 20.4], [-8.47, 9.9, 29.06], [-10.58, 10.07, 27.8], [-9.71, 8.15, 26.42], [-10.55, 10.13, 23.09], [-9.66, 8.21, 21.74], [-8.46, 9.95, 20.45], [-11.07, 15.67, 29.06], [1.66, 5.35, 27.8], [-12.3, 13.92, 26.42], [1.7, 5.39, 23.07], [-12.27, 13.96, 21.71], [-14.74, 10.47, 20.42], [-11.44, 11.99, 29.06], [-13.55, 12.17, 27.8], [-12.68, 10.25, 26.42], [-13.51, 12.22, 23.07], [-12.63, 10.3, 21.74], [-11.39, 12.06, 20.4], [0.8, 7.27, 29.06], [-1.3, 7.45, 27.8], [-0.43, 5.53, 26.42], [-1.26, 7.49, 23.09], [-0.41, 5.57, 21.73], [-2.9, 2.08, 20.4], [0.43, 3.6, 29.06], [-1.68, 3.78, 27.8], [-0.8, 1.86, 26.42], [-1.64, 3.82, 23.08], [-0.78, 1.9, 21.71], [0.45, 3.64, 20.39], [-2.54, 5.7, 29.06], [-4.64, 5.88, 27.8], [-3.77, 3.95, 26.42], [-4.6, 5.92, 23.1], [-3.75, 4.0, 21.74], [-2.48, 5.76, 20.43]], "largest_force_eV_per_A": 0.016}, "run_times": ["structure search with the learned potential PET-MAD and D3 (120 atoms): 77 s on 16 vCPUs (Intel Xeon).", "r²SCAN+rVV10 relaxation of a slab in our DFT code, 3 runs (60 to 120 atoms): 190 to 2,638 s each on 16 vCPUs (AMD EPYC).", "r²SCAN+rVV10 single point of a slab in our DFT code, 3 runs (60 to 120 atoms): 128 to 1,828 s each on 16 vCPUs (AMD EPYC, Intel Xeon)."]}